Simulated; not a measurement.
{"formula": "K2TaO3F", "space_group": "I4mm", "property": "spin–orbit splittings at the band edges", "method": {"name": "r²SCAN with spin–orbit coupling", "program": "dft", "known_error": "In our tests on 11 semiconductors with no atom heavier than tellurium, r²SCAN's split-off energies were typically 5% under the measured ones (in Carrier and Wei, arXiv:cond-mat/0403409), while its gaps are usually too narrow, and its spin splittings have had only one test against measurement (Sakano et al., arXiv:1205.3005)."}, "notes": ["The bands, and so the gap, were made self-consistent with spin–orbit coupling, with no atom moved.", "Coordinates of k are in the reciprocal axes of the conventional cell.", "The remaining notes are on the crystal's structure and ground state.", "The gap in r²SCAN is typically 20 to 30% too narrow, by our tests."], "structure": {"cell": {"a": 3.95, "c": 13.702}, "sites": [["K", "2a", 0, 0, 0], ["K", "2a", 0, 0, 0.3084], ["Ta", "2a", 0, 0, 0.6465], ["O", "2a", 0, 0, 0.513], ["O", "4b", 0, 0.5, 0.1631], ["F", "2a", 0, 0, 0.809]], "relaxed_in": "r²SCAN", "starting_structure": "a calculated one, made by putting other elements into a structure from the Materials Project or the Crystallography Open Database and relaxing it with the learned potential PET-OMat"}, "values": {"r²SCAN_gap_without_the_coupling_eV": 2.86, "r²SCAN_gap_with_the_coupling_eV": 2.84, "valence_top_at": "near k = (0.5, 0.5, 0.33)", "conduction_bottom_at": "Γ", "valence_spin_splitting_meV": 0, "valence_spin_splitting_coefficient_α_eV_Å": "under 0.05", "conduction_spin_splitting_meV": 0, "conduction_spin_splitting_coefficient_α_eV_Å": "under 0.05"}, "ground_state": {"method": "r²SCAN", "program": "dft", "energy_above_hull_meV_per_atom": 4, "magnetic_order": "none"}, "notes_on_the_results": {"notes": ["Without the coupling, neither edge is a threefold level that lies clear of the other bands, so no split-off energy is given.", "Spins at the valence edge: the band's two branches lie within 1 meV of each other. Near the zone-boundary point k = (0.5, 0.5, 0) they have no splitting that is linear in k, or one with a coefficient under 0.05 eV Å.", "Spins at the conduction edge: the band's two branches lie within 1 meV of each other. Near Γ they have no splitting that is linear in k, or one with a coefficient under 0.05 eV Å."]}, "run_times": {"this_property": ["r²SCAN+SOC single point with band energies (7 atoms, 100 k-points, with a search for the band edges over many further k-points): 14 s on 16 vCPUs (Intel Xeon)."]}}